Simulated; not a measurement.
{"defect": "a vacancy of O", "place": "1.0 Å into the amorphous Al₂O₃ from interface 2, the lower (001) face of Si under Al₂O₃", "stack": "Al₂O₃ on Si(001)", "series": ["the O vacancy in a stack of Al₂O₃ on Si(001), by its depth at interface 2, the lower (001) face of Si under Al₂O₃"], "model": "The clean cell has 255 atoms and is 10.9 × 10.9 Å in the plane. It repeats 17 Å of Si and 15 Å of amorphous Al₂O₃, with no vacuum. The cell is a periodic stack of 17 Å of Si(001), at its own r²SCAN lattice in the plane, and 15 Å of amorphous Al₂O₃, of about 3.2 g/cm³. The channel's two faces have 24 Si–O and 4 Si–H bonds, and 2 Si–Si between their own atoms. The film has just enough oxygen to close every shell. The learned potentials NEP89 and PET-MAD melted the film and cooled it over about 110 ps, with restraints that kept the faces' chosen bonds, the layers and a small dipole, and kept it from crystallising. It was chosen from several such quenches for a clean gap and a weak field in the channel, in r²SCAN. r²SCAN made and undid 12 defects in it, to let it settle, and relaxed its atoms and its period. A real interface has many local structures, and this is only one model. The disorder of so small a cell leaves a built-in field of about 0.7 V/nm in the film, in HSE06, which shifts its levels with depth.", "method": "Plane-wave PAW DFT in our DFT code, with waves that fade out about a cutoff of 510 eV and end at 561, the one k-point (¼, ¼, ¼) and 0.01 eV of Gaussian smearing. The meta-GGA r²SCAN and the screened hybrid HSE06 each relaxed all the atoms, at a fixed lattice. The learned potential PET-MAD, which knows no charge, relaxed 96 starts near this site and proposed 17 forms. Rough neutral single points, and then the relaxed states' orbitals, suggested which charges could be stable with the Fermi level between about -1.6 and 2.1 eV on HSE06's scale below. No charge past ±4 was tried, nor past ±2 in a cell that differs from the clean one only by an O atom or an added H. r²SCAN relaxed the likeliest forms, and some that were built by rule, with the charge +2, +1, 0, −1 or −2. In each charge that it held, it also relaxed any new form among the lowest two that another learned potential found from those forms and 32 or more distortions. That search had two rounds, whose starts and forms are counted together, repeats included. The second had more and other distortions, and handed up to twice as many forms to r²SCAN. HSE06 relaxed the lowest of them and further starts, with the charge +2, +1 or 0. Each charge's lowest state was then solved again, in every functional, with a free spin and a search for lower electronic states. A charge counts only if it stays at the defect. Its periodic images are removed by this study's own solution of Komsa and Pasquarello's model, with a Gaussian charge and a fitted dipole between layers of calculated permittivity, lined up at the far atoms. As a check, HSE06 relaxed each state again in a cell of twice the area, without that search. A layer's band edges are calculated apart, in the same functional on a k-mesh, and lined up by the potential at its inner atoms. They are the bulk material's, and lack a thin layer's confinement, though a monolayer's are those of the lone sheet. A crystal's have r²SCAN's shift from spin–orbit coupling, which nothing else has, and a glass's lie in the tails of its bands. No energy has vibrations or temperature.", "known_errors": "Against 10 measured levels of dangling bonds at Si and SiC under SiO₂, HSE06 was 0.58 eV off on average (28% of the gap). That failed our check, as it did no better between like cases than predicting no change. On Si its +1/0 levels were on average 0.31 eV too low (28%), and its 0/−1 levels 0.13 eV too high (12%). On SiC those of a C adatom over a second-layer C, which may not be the measured centre, were 2.01 eV too high (62%). Against 46 measured levels of main-group defects in bulk crystals, placed in the middle of such stacks' channels, HSE06 gave a value for 43, and was 0.13 eV off on average (7% of the gap). That missed our marks, but beat predicting no change between like cases. Against 24 measured levels of transition metals placed likewise, HSE06 was 0.18 eV off on average (13% of the gap). That passed our check. Against 9 measured levels in insulators, which are less surely assigned, HSE06 gave a value for 7, and was 0.54 eV off on average (8% of the insulator's calculated gap), mostly too low. That missed our marks, but beat predicting no change between like cases. Against 36 measured valence offsets at insulators, HSE06 was 0.73 eV off on average (36% of their size), mostly too low. That missed our marks, but beat predicting no change between like cases. HSE06's isotropic hyperfine couplings were a median of 22% from 9 measured ones. That missed our marks, but beat predicting no change between like cases. This stack's HSE06 barrier for holes from Si into amorphous Al₂O₃, as a mean over its interfaces, is 0.44 eV (14%) under the median of 4 laboratories' measurements, which span 0.8 eV. This stack's HSE06 barrier for electrons from the valence edge of Si into amorphous Al₂O₃, as a mean over its interfaces, is 0.74 eV (22%) under the median of 2 laboratories' measurements. A 4×4 k-mesh moved r²SCAN's formation energies of seven defects by up to 0.03 eV (about 1%) in a stack on Si that is 12 Å wide, and a Si vacancy's by 0.18 eV (about 5%) in one of 11 Å. The search for forms had one round unless the method says two, and it can miss a lower one, above all in a glass. After one round, a harder search put some charge over 0.1 eV lower in r²SCAN in 18 of 70 random defects, by 0.55 eV on average (19% of those formation energies) and up to 1.3. After two, a third round did so in 8 of 50 others, by 0.47 eV on average (23% of those formation energies) and up to 1.0. A state with fewer than two unpaired electrons had our DFT code's light search for lower electronic states, and its standard one lowered none of 180 such states. In 139 defects, VASP's r²SCAN levels on the same structures differed by 0.02 eV on average (0.8% of the first layer's HSE06 gap).", "notes": ["In r²SCAN charge 0 lies 0.36 eV lower, by its relaxation alone, once the defect has moved to a site nearby, which isn't counted here.", "No vacancy was annealed. An ionic glass can close up around an ionised one, so charge +2 may reach lower forms, which would raise its levels. In two bulk cells of amorphous IGZO, anneals gained 0.5 to 0.9 eV, though much of that may have been the glass's own ageing.", "The defect may have further levels in its own layer's wider gap, since a charge whose orbital lies in the bands of Si can't be kept on it here.", "At a level outside the gap of Si, one of the two charges would in time give its carrier to those bands. It stays at the defect here, since this thin cell's gap is wider or its own atoms hold it."], "conventions": "Edges, levels and orbitals count from each functional's own valence edge of Si, where that layer comes nearest to the defect. A formation energy has the Fermi level there, and exchanges atoms with O₂ molecules. Atoms keep their numbers in the clean stack. The near atoms' places count from the defect's centre, with z across the layers. Each is at its periodic image nearest that, so a bond may cross the cell's edge. An IAO charge is an atom's charge in our DFT code's intrinsic atomic orbitals. A distortion includes any shift of whole layers against each other, which so small a cell can exaggerate.", "the_site_in_the_clean_stack_in_HSE06": {"atoms": [{"atom": "O119", "bonds_angstrom": ["Si 1.685", "Al 1.830", "Al 1.897"], "bond_angles_degrees": [101.0, 127.5, 130.8], "iao_charge": -0.87}], "distances_between_its_neighbours_angstrom": [2.77, 3.2, 3.34]}, "band_edges_eV": {"HSE06": {"Si": {"valence": 0.0, "conduction": 1.13}, "amorphous Al₂O₃": {"valence": -3.35, "conduction": 2.09}}, "HISS": {"Si": {"valence": 0.0, "conduction": 1.41}, "amorphous Al₂O₃": {"valence": -3.8, "conduction": 2.7}}, "TASK": {"Si": {"valence": 0.0, "conduction": 1.0}, "amorphous Al₂O₃": {"valence": -3.03, "conduction": 3.09}}, "r²SCAN": {"Si": {"valence": 0.0, "conduction": 0.76}, "amorphous Al₂O₃": {"valence": -2.75, "conduction": 1.62}}, "G₀W₀ from HSE06, in the bulk crystal, on HSE06's scale, with no like correction to the defect's levels": {"known_error": "G₀W₀'s edges aren't shown to be better than the hybrids'. It has no vertex terms or vibrations, its gap of Si is 1.41 eV, or 26% over the 1.12 measured at room temperature, and a start from r²SCAN made seven crystals' gaps 6 to 15% narrower.", "Si": {"valence": -0.55, "conduction": 0.86}}}, "lowest held charges as the Fermi level rises through the gap of Si": {"HSE06": ["0"], "HISS": ["0"], "TASK": ["0"], "r²SCAN": ["0"]}, "charge_transition_levels": [{"charges": "+2/+1", "eV": {"HSE06": -0.03, "HISS": 0.08, "TASK": -0.29}, "against Si": {"under the valence edge": ["HSE06", "TASK"], "in the gap": ["HISS"]}, "in_HSE06": {"both_charges_can_be_the_lowest": false, "mass_weighted_distortion_angstrom_root_u": 7.0, "that without the shift of the whole Si against the rest": 5.6, "note": "The two charges differ in their bonds, so the distortion and any relaxation energy include that rebonding, which may have a barrier.", "from the edges of Si, eV": {"over_valence": -0.03, "under_conduction": 1.15}, "from the edges of amorphous Al₂O₃, eV": {"over_valence": 3.32, "under_conduction": 2.12}, "at the fixed atoms of charge +2": {"vertical_level_eV": 0.2, "relaxation_energy_eV": 0.23}, "eV in a cell of twice the area": -0.03}}, {"charges": "+2/0", "eV": {"HSE06": -0.39, "HISS": -0.26, "TASK": -0.61}, "against Si": {"under the valence edge": ["HSE06", "HISS", "TASK"]}, "in_HSE06": {"both_charges_can_be_the_lowest": true, "mass_weighted_distortion_angstrom_root_u": 11.1, "that without the shift of the whole Si against the rest": 8.9, "note": "The two charges differ in their bonds, so the distortion and any relaxation energy include that rebonding, which may have a barrier.", "from the edges of Si, eV": {"over_valence": -0.39, "under_conduction": 1.52}, "from the edges of amorphous Al₂O₃, eV": {"over_valence": 2.96, "under_conduction": 2.48}, "eV in a cell of twice the area": -0.43}}, {"charges": "+1/0", "eV": {"HSE06": -0.76, "HISS": -0.6, "TASK": -0.94, "r²SCAN": -0.87}, "against Si": {"under the valence edge": ["HSE06", "HISS", "TASK", "r²SCAN"]}, "in_HSE06": {"both_charges_can_be_the_lowest": false, "mass_weighted_distortion_angstrom_root_u": 14.4, "that without the shift of the whole Si against the rest": 10.3, "note": "The two charges differ in their bonds, so the distortion and any relaxation energy include that rebonding, which may have a barrier.", "from the edges of Si, eV": {"over_valence": -0.76, "under_conduction": 1.88}, "from the edges of amorphous Al₂O₃, eV": {"over_valence": 2.59, "under_conduction": 2.85}, "eV in a cell of twice the area": -0.83}}], "U = E(q+1) + E(q−1) − 2E(q), in eV, by q": {"+1": {"HSE06": -0.73, "HISS": -0.68, "TASK": -0.65}}, "charge_states": [{"charge": "+2", "formation_energy_eV": {"HSE06": 5.28, "HISS": 5.35}, "in_HSE06": {"net_spin_moment_mu_B": 0, "atoms": [{"atom": "Si1", "bonds_angstrom": {"O117": 1.596, "Si9": 2.296, "Si16": 2.342}, "bond_angles_degrees": [114.0, 120.3, 124.1], "iao_charge": 0.85, "iao_charge_in_the_clean_stack": 0.96}, {"atom": "Al163", "bonds_angstrom": {"O122": 1.706, "O203": 1.736, "O176": 1.804, "O135": 1.879}, "bond_angles_degrees": [84.8, 104.9, 106.0, 109.9, 115.3, 130.6], "iao_charge": 1.39, "iao_charge_in_the_clean_stack": 1.36}, {"atom": "Al182", "bonds_angstrom": {"O117": 1.735, "O142": 1.754, "O147": 1.767, "O207": 1.832}, "bond_angles_degrees": [90.6, 100.1, 105.8, 114.6, 115.8, 124.1], "iao_charge": 1.37, "iao_charge_in_the_clean_stack": 1.35}, {"atom": "Si6", "bonds_angstrom": {"O124": 1.573, "Si13": 2.296, "Si14": 2.382}, "bond_angles_degrees": [112.0, 118.5, 129.2], "iao_charge": 0.88, "iao_charge_in_the_clean_stack": 1.03}, {"atom": "O117", "bonds_angstrom": {"Si1": 1.596, "Al182": 1.735}, "bond_angles_degrees": [151.6], "iao_charge": -0.85, "iao_charge_in_the_clean_stack": -0.84}, {"atom": "Al132", "bonds_angstrom": {"O164": 1.826, "O236": 1.834, "O198": 1.874, "O186": 1.896, "O178": 1.976}, "iao_charge": 1.31, "iao_charge_in_the_clean_stack": 1.29}, {"atom": "O201", "bonds_angstrom": {"Al254": 1.768, "Al148": 1.908, "Al250": 2.146}, "bond_angles_degrees": [99.0, 120.1, 140.9], "iao_charge": -0.88, "iao_charge_in_the_clean_stack": -0.88}], "distances_across_the_defect_angstrom": {"Si1–Al182": 3.23, "Al163–Al182": 4.46, "Si1–Al163": 4.71}, "new_bonds_angstrom": {"O135–Al163": 1.88, "Al151–O203": 1.96, "O201–Al250": 2.15}, "broken_bonds_angstrom": {"Si6–O117": 3.38, "Al132–O201": 2.5}, "largest_move_of_a_host_atom_angstrom": {"within 5 Å": 1.64, "beyond": 0.41}, "localised_orbitals": [{"eV": 0.16, "spin": "both", "filling": 0.0, "share_on_the_near_atoms": 0.34, "largest_shares": {"Si1": 0.22, "Si6": 0.21, "O117": 0.06, "Si17": 0.03}}, {"eV": 0.96, "spin": "both", "filling": 0.0, "share_on_the_near_atoms": 0.39, "largest_shares": {"Si1": 0.25, "Si6": 0.19}}], "included_correction_for_periodic_images_eV": 0.15, "near_atoms_angstrom": {"O117": [-0.68, 0.85, 0.3], "Si1": [-0.4, 0.24, 1.75], "Al182": [-0.24, 1.85, -1.04], "O176": [1.69, -0.12, -1.87], "O207": [-0.5, 1.08, -2.68], "Al151": [0.22, -0.65, -2.92], "O122": [2.34, -2.04, 0.17], "O147": [1.37, 2.55, -1.28], "O203": [0.77, -2.32, -2.05], "Al163": [2.33, -1.76, -1.52], "Si9": [1.16, 1.41, 2.97], "Al145": [2.48, 1.37, -2.07], "Si16": [-1.76, -1.35, 2.79], "O223": [-1.4, -1.54, -2.95], "O142": [-1.37, 3.13, -1.44], "H120": [2.95, 2.32, 0.54], "O116": [1.06, 4.03, 1.03], "Si6": [-3.23, 2.64, 1.6], "O124": [-3.67, 2.7, 0.09], "O135": [4.01, -1.85, -2.35], "Si14": [-1.67, 4.02, 2.77], "Si13": [-4.5, 1.16, 2.81], "O198": [0.59, 1.7, -5.8], "Al250": [1.54, -0.03, -5.98], "Al254": [-2.04, -0.92, -6.1], "O201": [-0.38, -0.7, -6.67], "Al132": [0.1, 1.56, -7.61], "O178": [1.75, 0.48, -7.73], "O236": [-1.2, 2.85, -7.62], "Al148": [-0.6, -1.28, -8.47], "O164": [-0.75, 0.53, -8.85], "O186": [1.2, 2.7, -8.66]}}, "change of HSE06's formation energy in a cell of twice the area, eV": 0.06}, {"charge": "+1", "formation_energy_eV": {"HSE06": 5.26, "HISS": 5.44, "r²SCAN": 5.57}, "in_HSE06": {"net_spin_moment_mu_B": 1, "atoms": [{"atom": "Si1", "bonds_angstrom": {"O117": 1.781, "Si9": 2.338, "Si16": 2.363}, "bond_angles_degrees": [104.8, 113.4, 115.0], "iao_charge": 0.41, "iao_charge_in_the_clean_stack": 0.96}, {"atom": "Al163", "bonds_angstrom": {"O122": 1.691, "O203": 1.742, "O176": 1.8, "O135": 1.882}, "bond_angles_degrees": [84.3, 105.8, 106.4, 111.7, 113.2, 130.9], "iao_charge": 1.39, "iao_charge_in_the_clean_stack": 1.36}, {"atom": "Al182", "bonds_angstrom": {"O142": 1.739, "O147": 1.78, "O117": 1.849, "O207": 1.849}, "bond_angles_degrees": [89.8, 96.4, 100.7, 103.4, 123.6, 132.9], "iao_charge": 1.35, "iao_charge_in_the_clean_stack": 1.35}, {"atom": "Al132", "bonds_angstrom": {"O164": 1.831, "O236": 1.834, "O198": 1.879, "O186": 1.906, "O178": 1.973}, "iao_charge": 1.31, "iao_charge_in_the_clean_stack": 1.29}, {"atom": "O201", "bonds_angstrom": {"Al254": 1.769, "Al148": 1.905, "Al250": 2.169}, "bond_angles_degrees": [99.3, 120.8, 139.9], "iao_charge": -0.88, "iao_charge_in_the_clean_stack": -0.88}], "distances_across_the_defect_angstrom": {"Si1–Al182": 2.98, "Si1–Al163": 4.51, "Al163–Al182": 4.63}, "new_bonds_angstrom": {"O135–Al163": 1.88, "Al151–O203": 1.95, "O201–Al250": 2.17}, "broken_bonds_angstrom": {"Al132–O201": 2.48}, "largest_move_of_a_host_atom_angstrom": {"within 5 Å": 1.6, "beyond": 0.29}, "hirshfeld_spins": {"Si1": 0.51}, "hyperfine_couplings_MHz": [{"atom": "Si1", "isotope": "Si-29", "isotropic": -262.3, "principal_values": [-392.9, -199.0, -195.0]}, {"atom": "O117", "isotope": "O-17", "isotropic": -40.4, "principal_values": [-56.3, -33.0, -32.1]}, {"atom": "Si9", "isotope": "Si-29", "isotropic": -15.2, "principal_values": [-32.1, -7.8, -5.8]}, {"atom": "Si17", "isotope": "Si-29", "isotropic": -19.9, "principal_values": [-31.9, -14.6, -13.3]}], "localised_orbitals": [{"eV": 0.72, "spin": "down", "filling": 0.0, "share_on_the_near_atoms": 0.71, "largest_shares": {"Si1": 0.41, "Si9": 0.07}}], "included_correction_for_periodic_images_eV": 0.03, "near_atoms_angstrom": {"Si1": [-0.38, 0.18, 1.53], "O117": [-1.3, 1.43, 0.66], "Al182": [-0.41, 1.92, -0.88], "O176": [1.65, -0.13, -1.85], "O207": [-0.62, 1.06, -2.51], "Al151": [0.17, -0.65, -2.85], "O147": [1.24, 2.52, -1.2], "O203": [0.73, -2.32, -2.03], "O122": [2.39, -2.09, 0.15], "Al163": [2.3, -1.78, -1.51], "Si9": [1.15, 1.37, 2.85], "Al145": [2.41, 1.38, -1.95], "Si16": [-1.69, -1.34, 2.77], "O223": [-1.45, -1.54, -2.93], "O142": [-1.42, 3.21, -1.45], "H120": [3.02, 2.37, 0.47], "O116": [1.14, 4.08, 1.0], "O135": [3.98, -1.85, -2.36], "O198": [0.55, 1.71, -5.77], "Al250": [1.51, -0.01, -5.93], "Al254": [-2.08, -0.9, -6.08], "O201": [-0.42, -0.68, -6.66], "Al132": [0.07, 1.56, -7.58], "O178": [1.73, 0.5, -7.69], "O236": [-1.23, 2.85, -7.61], "Al148": [-0.63, -1.27, -8.45], "O164": [-0.77, 0.53, -8.84], "O186": [1.16, 2.71, -8.65]}}, "change of HSE06's formation energy in a cell of twice the area, eV": 0.05}, {"charge": "0", "formation_energy_eV": {"HSE06": 4.5, "HISS": 4.84, "r²SCAN": 4.7}, "in_HSE06": {"net_spin_moment_mu_B": 0, "atoms": [{"atom": "Si1", "bonds_angstrom": {"O117": 1.644, "Si9": 2.374, "Si16": 2.39, "Si6": 2.462}, "bond_angles_degrees": [101.7, 102.0, 102.2, 105.0, 114.6, 131.9], "iao_charge": 0.56, "iao_charge_in_the_clean_stack": 0.96}, {"atom": "Al163", "bonds_angstrom": {"O122": 1.701, "O203": 1.728, "O176": 1.771, "O135": 1.899}, "bond_angles_degrees": [85.8, 103.6, 104.3, 114.3, 115.9, 129.2], "iao_charge": 1.39, "iao_charge_in_the_clean_stack": 1.36}, {"atom": "Al182", "bonds_angstrom": {"O117": 1.719, "O142": 1.743, "O147": 1.758, "O116": 1.907}, "bond_angles_degrees": [91.8, 105.9, 111.3, 113.8, 114.1, 117.7], "iao_charge": 1.34, "iao_charge_in_the_clean_stack": 1.35}, {"atom": "Si6", "bonds_angstrom": {"O124": 1.625, "Si13": 2.313, "Si14": 2.388, "Si1": 2.462}, "bond_angles_degrees": [96.2, 105.0, 109.2, 109.9, 115.5, 119.7], "iao_charge": 0.57, "iao_charge_in_the_clean_stack": 1.03}, {"atom": "O117", "bonds_angstrom": {"Si1": 1.644, "Al182": 1.719}, "bond_angles_degrees": [120.9], "iao_charge": -0.9, "iao_charge_in_the_clean_stack": -0.84}, {"atom": "Al132", "bonds_angstrom": {"O164": 1.831, "O198": 1.84, "O236": 1.846, "O186": 1.92, "O178": 1.974}, "iao_charge": 1.31, "iao_charge_in_the_clean_stack": 1.29}, {"atom": "O201", "bonds_angstrom": {"Al254": 1.761, "Al148": 1.886, "Al250": 2.249}, "bond_angles_degrees": [100.1, 119.5, 140.2], "iao_charge": -0.88, "iao_charge_in_the_clean_stack": -0.88}, {"atom": "O207", "bonds_angstrom": {"Al252": 1.709, "Al151": 1.774}, "bond_angles_degrees": [157.7], "iao_charge": -0.93, "iao_charge_in_the_clean_stack": -0.89}], "distances_across_the_defect_angstrom": {"Si1–Al182": 2.93, "Al163–Al182": 4.96, "Si1–Al163": 5.24}, "new_bonds_angstrom": {"Si1–Si6": 2.46, "O116–Al182": 1.91, "O135–Al163": 1.9, "Al151–O203": 2.03}, "broken_bonds_angstrom": {"Si6–O117": 3.24, "Al132–O201": 2.41, "Al182–O207": 2.98}, "largest_move_of_a_host_atom_angstrom": {"within 5 Å": 1.7, "beyond": 0.4}, "included_correction_for_periodic_images_eV": 0.0, "near_atoms_angstrom": {"O117": [-0.31, 0.91, 0.14], "Si1": [-0.99, 0.68, 1.62], "Al182": [0.09, 2.48, -0.41], "O176": [1.82, -0.13, -1.95], "Al151": [0.31, -0.54, -2.99], "O122": [2.36, -2.12, 0.11], "O203": [0.87, -2.3, -2.15], "O207": [-0.22, 1.15, -3.05], "Al163": [2.4, -1.75, -1.55], "O147": [1.59, 2.68, -1.31], "Si9": [0.76, 1.32, 3.08], "H120": [2.67, 2.05, 0.74], "Si16": [-1.83, -1.28, 2.7], "Al145": [2.5, 1.4, -2.14], "O223": [-1.32, -1.48, -2.99], "O142": [-1.15, 3.23, -1.38], "O116": [0.69, 3.66, 0.97], "Si6": [-2.9, 2.23, 1.55], "Al252": [-1.31, 2.47, -3.02], "O124": [-3.48, 2.57, 0.07], "O135": [4.11, -1.84, -2.38], "Si14": [-1.87, 3.96, 2.84], "Si13": [-4.55, 1.2, 2.8], "O198": [0.71, 1.7, -5.88], "Al250": [1.68, -0.01, -6.0], "Al254": [-1.99, -0.9, -6.12], "O201": [-0.35, -0.65, -6.72], "Al132": [0.17, 1.52, -7.63], "O178": [1.82, 0.45, -7.77], "O236": [-1.13, 2.83, -7.66], "Al148": [-0.55, -1.28, -8.49], "O164": [-0.68, 0.52, -8.91], "O186": [1.28, 2.7, -8.67]}}, "change of HSE06's formation energy in a cell of twice the area, eV": -0.02, "higher_forms_without_the_electronic_search": {"r²SCAN": [{"eV_higher": 0.62, "net_spin_moment_mu_B": 0, "new_bonds_angstrom": {"O135–Al163": 1.89, "Al151–O203": 1.97}, "broken_bonds_angstrom": {"Al132–O201": 2.44}}, {"eV_higher": 0.92, "net_spin_moment_mu_B": 0, "new_bonds_angstrom": {"O116–Al182": 1.95, "O135–Al163": 1.89, "Al151–O203": 2.1, "O227–Al253": 2.05}, "broken_bonds_angstrom": {"Al132–O201": 2.44, "Al182–O207": 3.11}}]}}], "to_add_to_HSE06's_formation_energies_eV": {"with O from amorphous Al₂O₃ that is in equilibrium with the element Al": -5.0}, "charges_tried_and_not_held": {"r²SCAN": {"+2": "a hole lay in the stack's own filled states, wholly or in part", "−1": "an electron lay in the stack's own empty states, wholly or in part", "−2": "an electron lay in the stack's own empty states, wholly or in part"}}, "agreement_of_the_functionals": {"formation_energies_of_one_sign": "3 of 3"}, "run_times": ["r²SCAN relaxation in our DFT code, 17 runs (254 to 255 atoms): 62 to 307 s each on 16 vCPUs (AMD EPYC, Intel Xeon, Intel Xeon 6975P-C).", "search of the defect's forms with the learned potential PET-MAD, 2 runs (254 atoms): 554 to 627 s each on 16 vCPUs (AMD EPYC).", "r²SCAN single point with a search for lower states in our DFT code, 4 runs (254 to 255 atoms): 123 to 269 s each on 16 vCPUs (AMD EPYC, Intel Xeon).", "r²SCAN rough single points on the proposed forms in our DFT code, 5 runs (254 atoms): 56 to 163 s each on 16 vCPUs (AMD EPYC, AMD EPYC 9755, Intel Xeon, Intel Xeon Platinum 8488C).", "relaxations with a learned potential, and not DFT, 4 runs (254 atoms): 4 to 14 s each on one shared H100.", "HSE06 relaxation in our DFT code, 5 runs (254 to 255 atoms): 289 to 1,464 s each on 16 vCPUs (AMD EPYC, Intel Xeon).", "HSE06 single point with a search for lower states in our DFT code, 4 runs (254 to 255 atoms): 433 to 722 s each on 32 vCPUs (AMD EPYC, Intel Xeon).", "HISS single point with a search for lower states in our DFT code, 3 runs (254 atoms): 46 to 48 s each on one H100.", "HISS single point with a search for lower states in our DFT code (255 atoms): 512 s on 32 vCPUs (AMD EPYC).", "TASK single point with a search for lower states in our DFT code, 3 runs (254 atoms): 12 to 16 s each on one H100.", "TASK single point with a search for lower states in our DFT code (255 atoms): 87 s on 16 vCPUs (AMD EPYC).", "HSE06 single point with a search for lower states in our DFT code, 2 runs (254 atoms): 33 to 42 s each on one H100.", "r²SCAN relaxation in our DFT code (255 atoms): 12 s on one H100.", "HSE06 relaxation in our DFT code (510 atoms): 31 s on one H200.", "HSE06 relaxation in our DFT code, 3 runs (509 atoms): 33 to 65 s each on one H100."]}